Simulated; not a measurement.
{"formula": "Cr2O(PO4)", "space_group": "C2/c", "property": "band gap and magnetic moments under pressure", "method": {"name": "r²SCAN+U (U = 1 eV on Cr), from cells of slightly less and more volume with the shape and atoms relaxed, at 0 K", "program": "dft", "known_error": "In our tests of r²SCAN on nine mostly stiff crystals without moments, the gap's dE/d ln V was on average 1.0 eV from the measured one and its dE/dP 7 meV per GPa, though a soft crystal's error per GPa can be many times that, and those tests say nothing of a magnet's slopes."}, "notes": ["The remaining notes are on the crystal's structure and ground state.", "In our tests on oxides, the gap in r²SCAN with a U missed measured ones by 0.5 eV on average, and was about as often too wide as too narrow.", "r²SCAN+U can choose the wrong magnetic order, or give one to a crystal that really has none."], "structure": {"cell": {"a": 7.382, "b": 8.049, "c": 6.98, "beta": 120.32}, "sites": [["Cr", "4a", 0, 0, 0], ["Cr", "4c", 0.25, 0.25, 0], ["P", "4e", 0, 0.4021, 0.25], ["O", "4e", 0, 0.8639, 0.25], ["O", "8f", 0.0472, 0.2906, 0.1046], ["O", "8f", 0.1902, 0.4807, 0.8785]], "relaxed_in": "r²SCAN+U (U = 1 eV on Cr)", "starting_structure": "a calculated one from the Materials Project"}, "values": {"gap_slope_with_pressure_meV_per_GPa": -8.1, "gap_slope_with_log_volume_eV": 1.28, "least_direct_gap_slope_with_log_volume_eV": 1.12, "log_moment_slope_with_log_volume": 0.19, "hydrostatic_bulk_modulus_GPa": 158}, "ground_state": {"method": "r²SCAN+U", "program": "dft", "energy_above_hull_meV_per_atom": 40, "band_gap_eV": 1.12, "magnetic_order": "antiferromagnetic"}, "notes_on_the_results": {"notes": ["With 2% less and more volume (steps of 0.02 in ln V), and the shape and atoms relaxed, in the same magnetic order, the pressure changes by +3.29 and −3.02 GPa, which is a bulk modulus of 158 GPa. Each 1% of volume changes a by 0.17%, b by 0.34% and c by 0.43%, and the angles too.", "The r²SCAN+U gap changes by −26 meV when squeezed and by +25 meV when stretched, so dE/d ln V is 1.28 eV and dE/dP is −8.1 meV per GPa.", "The least direct gap changes by −23 meV when squeezed and by +22 meV when stretched, so its dE/d ln V is 1.12 eV and its dE/dP is −7.1 meV per GPa.", "The integral of the spin density's size, which is 0.87 μB per atom, changes by −0.39% when squeezed and by +0.38% when stretched, so d ln m/d ln V is 0.19."]}, "run_times": {"this_property": ["r²SCAN+U relaxation in a fixed cell, 7 runs (16 atoms, 200 k-points, spin-polarised): from 18 s (1 step) to 58 s (6 steps) on 16 vCPUs, summing to 5.2 min.", "r²SCAN+U single point with band energies, 3 runs (16 atoms, 200 k-points, spin-polarised): from 24 s (bands at 116 k-points) to 26 s (bands at 118 k-points) on 16 vCPUs (AMD EPYC), summing to 74 s.", "Together these used 1.7 vCPU-hours."]}}